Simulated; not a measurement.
{"formula": "Li3Sc2VO6", "space_group": "P-1", "property": "refractive index and optical absorption", "method": {"name": "r²SCAN+U by independent particles, moved to HSE06's gap, without excitons, local fields, phonons or spin–orbit coupling", "program": "dft", "known_error": "We have no test on magnets, and in our tests on 54 other crystals with direct gaps over 1.2 eV, it missed the refractive index measured below the gap by 3% on average."}, "notes": ["In a magnet one shift for all transitions is crude, and those within an ion's own shell, which colour many such crystals, are missing.", "The onsets share the error of HSE06's gap. In our tests on seven magnetic oxides of Ti or V, HSE06's gap was 0.9 to 2.2 eV wider than the measured one.", "The remaining notes are on the crystal's structure and ground state.", "In our tests on oxides, the gap in r²SCAN with a U missed measured ones by 0.5 eV on average, and was about as often too wide as too narrow.", "r²SCAN+U can choose the wrong magnetic order, or give one to a crystal that really has none.", "With a U, an order of the d orbitals can distort a crystal far more than it really does."], "structure": {"cell": {"a": 3.05, "b": 5.98, "c": 6.746, "alpha": 101.7, "beta": 102.84, "gamma": 90.36}, "sites": [["Li", "1a", 0, 0, 0], ["Li", "2i", 0.3435, 0.6743, 0.6866], ["Sc", "2i", 0.3335, 0.1729, 0.6696], ["V", "1c", 0, 0.5, 0], ["O", "2i", 0.1569, 0.5829, 0.3123], ["O", "2i", 0.1728, 0.0715, 0.3409], ["O", "2i", 0.4838, 0.7345, 0.0055]], "relaxed_in": "r²SCAN+U (U = 1 eV on V)", "starting_structure": "a calculated one from the Alexandria database"}, "values": {"refractive_index_at_long_wavelengths": 1.94, "electronic_permittivity": 3.77, "refractive_index_at_589_nm": 1.98, "refractive_index_at_589_nm_by_polarisation": {"at 32° from b": 1.88, "at 31° from a": 2.01, "at 59° from b": 2.04}, "birefringence_at_long_wavelengths": 0.149, "birefringence_at_589_nm": 0.163, "abbe_number": 36, "onset_of_direct_absorption_at_1_per_μm_eV": 4.21, "onset_above_band_gap_eV": 1.29, "onset_of_direct_absorption_at_10_per_μm_eV": 5.54, "direct_absorption_at_589_nm_per_μm": 0, "efficiency_of_an_ideal_solar_cell_0.5_μm_thick_by_direct_absorption_percent": 0.6}, "ground_state": {"method": "r²SCAN+U", "program": "dft", "energy_above_hull_meV_per_atom": 39, "magnetic_order": "antiferromagnetic"}, "notes_on_the_results": {"notes": ["Every transition is moved up by 1.43 eV, which makes the least direct gap 3.00 eV, as in HSE06. The band gap in HSE06 is 2.92 eV, and without phonons nothing is absorbed between the two.", "The transition across r²SCAN+U's least direct gap is forbidden or nearly so: its Kane energy 2|p|²/m is under 0.01 eV. No transition at that point up to 3.0 eV higher has a mean Kane energy of 1 eV.", "Direct absorption that is under 1 per μm, but can still matter in a thick piece, begins at the least direct gap of 3.00 eV.", "Some polarisation reaches 1 per μm at 4.07 eV, and at 4.62 eV all of them do, a spread of 0.56 eV. The first polarisation lies at 28° from a and the last at 30° from b, 70° apart. In between, the strongest absorption falls back to 0.99 per μm, at 4.48 eV.", "Up to 10 eV, the mean ε₂, smoothed by 0.1 eV, has peaks of 1.4 at 5.9 eV and 4.4 at 7.4 eV.", "Sunlight (AM1.5G) offers 2.3 mA/cm² above the band gap of 2.92 eV, of which a film 500 nm thick on a mirror, with no reflection at its front, absorbs 0.2 by direct transitions. With only the radiative loss of a perfect absorber with that gap, a film's efficiency would be 0.6%.", "The remaining notes are on the crystal's structure and ground state.", "The crystal's relaxation began in space group C2/m with 12 atoms in the primitive cell, and didn't keep that symmetry.", "Against the structure on which the magnetic orders were first compared, the lowest one's relaxation shifts atoms by up to 0.06 Å."]}, "run_times": {"this_property": ["HSE06 single point with band energies (24 atoms, 36 k-points, bands at 7 k-points, spin-polarised): 98 s on 16 vCPUs (Intel Xeon).", "r²SCAN+U single point with independent-particle optics (24 atoms, 192 k-points, 168 bands, k·p interpolation between the k-points, spin-polarised): 86 s on 16 vCPUs (AMD EPYC).", "r²SCAN+U single point with independent-particle optics (24 atoms, 192 k-points, 1 k-point for the optics, 62 empty bands, spin-polarised): 2.3 min on 16 vCPUs (Intel Xeon).", "Together these used 86 vCPU-minutes."]}}